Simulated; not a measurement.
{"formula": "Fe3O2(BO3)", "space_group": "P2/m", "property": "relaxed structure and formation energy", "method": {"name": "r²SCAN+U (U = 2.5 eV on Fe)", "program": "dft", "known_error": "On oxides and halides with a U in our tests, it missed measured formation enthalpies by 0.03 eV per atom and volumes by 1% on average. Its competing phases and elements may have used any of our builds. Put on one zero, their energies agreed within 0.13 meV per atom in nine of ten, but about one magnetic run in fifty ended in another state."}, "notes": ["A learned potential took the relaxation's first steps, and DFT finished it. No distortion of lower symmetry was looked for, except any that an order of spins or orbitals brings, so the crystal may be unstable against one.", "The hull is built from a list of measured and predicted phases of these elements, in the same method. Most of those were relaxed by a learned potential and then loosely by DFT, which in a few left the potential's cell as it was.", "The energies of the metals with a U, and of O₂, F₂ and Cl₂, each have a shift that is fitted to measured formation enthalpies.", "A label such as Fe1 counts that element's sites, in the structure's order.", "The formation energy is relative to Fe's fitted energy, α-rhombohedral B and O₂'s fitted energy.", "Its gap is called direct or indirect in the zone of the magnetic cell, which is twice as large as the crystal's primitive cell and folds its bands.", "In our tests on oxides, the gap in r²SCAN with a U missed measured ones by 0.5 eV on average, and was about as often too wide as too narrow.", "r²SCAN+U can choose the wrong magnetic order, or give one to a crystal that really has none."], "caution": "Some of these results are doubtful; see the notes after them.", "values": {"formation_energy_eV_per_atom": -1.912, "energy_above_hull_meV_per_atom": 0, "band_gap_eV": 0.71, "gap_is_direct": true, "least_direct_gap_eV": 0.71, "density_g_per_cm3": 4.75, "volume_Å3_per_atom": 10.02, "magnetic_order": "antiferromagnetic", "kind_of_order_is_decided_in_this_method": false, "net_moment_μB_per_formula_unit": 0.0, "dimensions_of_bonding": 3, "is_polar": false, "nearest_neighbours_Å": {"B–O": 1.37, "Fe–O": 1.96}, "neighbours": {"Fe1": "6 O at 2.06 Å and 2 Fe at 2.75 Å [FeO₆ octahedron, angles 83 to 97°]", "Fe2": "6 O (4 at 2.04 and 2 at 2.07 Å) [FeO₆ octahedron, angles 82 to 98°]", "Fe3": "6 O (2 at 2.08 and 4 at 2.13 Å) and 2 Fe at 2.75 Å [FeO₆ octahedron, angles 84 to 96°]", "Fe4 and Fe5": "6 O at 1.96 to 2.23 Å [FeO₆ octahedron, uneven bonds, angles 79 to 101°]", "B": "3 O (1 at 1.37 and 2 at 1.38 Å)", "O1, O2 and O3": "1 B at 1.37 to 1.38 Å and 3 Fe at 2.06 to 2.23 Å", "O4": "4 Fe (1 at 1.96 and 3 at 2.04 Å)", "O5": "5 Fe (2 at 2.06, 1 at 2.09 and 2 at 2.13 Å)"}, "lowest_mixture_of_other_formulas": [{"formula": "Fe2O(BO3)", "space_group": "P2_1/c", "share_of_atoms": 0.778, "formation_energy_eV_per_atom": -2.018, "structure_is_from": "the Materials Project"}, {"formula": "Fe3O4", "space_group": "Imma", "share_of_atoms": 0.194, "formation_energy_eV_per_atom": -1.65, "structure_is_from": "the Materials Project"}, {"formula": "Fe", "share_of_atoms": 0.028}], "energy_above_that_mixture_meV_per_atom": -22}, "measured": ["Measured on Fe3BO5 (paigeite, Pbam): density 4.7 g/cm³.", "Measured: volume 9.95 Å³/atom (diffraction)."], "structure": {"cell": {"a": 5.499, "b": 3.083, "c": 10.66, "beta": 93.3}, "sites": [["Fe", "1a", 0, 0, 0], ["Fe", "1c", 0, 0, 0.5], ["Fe", "1d", 0.5, 0, 0], ["Fe", "1h", 0.5, 0.5, 0.5], ["Fe", "2n", 0.2214, 0.5, 0.772], ["B", "2m", 0.2829, 0, 0.2573], ["O", "2m", 0.0591, 0, 0.1923], ["O", "2m", 0.2944, 0, 0.3872], ["O", "2m", 0.505, 0, 0.8048], ["O", "2n", 0.1807, 0.5, 0.5883], ["O", "2n", 0.2368, 0.5, 0.9687]], "relaxed_in": "r²SCAN+U (U = 2.5 eV on Fe)", "before_relaxation": {"source": "a calculated one from the Materials Project", "space_group": "P2/m", "cell": {"a": 5.444, "b": 3.05, "c": 10.739, "beta": 94.6}, "sites": [["Fe", "1a", 0, 0, 0], ["Fe", "1c", 0, 0, 0.5], ["Fe", "1d", 0.5, 0, 0], ["Fe", "1h", 0.5, 0.5, 0.5], ["Fe", "2n", 0.2144, 0.5, 0.7714], ["B", "2m", 0.2908, 0, 0.2601], ["O", "2m", 0.0603, 0, 0.1965], ["O", "2m", 0.3115, 0, 0.3887], ["O", "2m", 0.4995, 0, 0.804], ["O", "2n", 0.1923, 0.5, 0.5916], ["O", "2n", 0.2442, 0.5, 0.964]]}}, "notes_on_the_results": {"notes": ["Through its 6 O, each Fe shares edges with 6 to 8 Fe, and corners with 2 to 4 Fe (Fe–O–Fe 114 to 162°) and 2 to 4 B. Through its 3 O, B shares corners with 9 Fe.", "Another structure of this formula, a measured one (COD 9000890) in space group Pbam, lies 1 meV per atom below the crystal, which counts as a tie, and has nearly the same volume.", "The relaxed crystal is itself among the listed phases, one from the Materials Project, and the Materials Project or the COD lists a sample in its space group.", "The lowest calculated mixture of competing phases rests on the fitted energy of Fe, with which that metal's compounds are usually off by 0.1 eV for each of its atoms, and seldom by over 0.3. Alloys and other metal-rich compounds of Fe are left out in r²SCAN+U, and one of them might lower the mixture.", "The magnetic order is undecided, since the lowest states are too close to rank with confidence.", "In its magnetic order, a distortion shifts atoms by up to 0.03 Å, which is averaged out in the structure that is given. Before that averaging, Fe2 has 6 O (2 at 2.01, 2 at 2.06 and 2 at 2.07 Å).", "Occupations of the d shells' natural orbitals, out of 1 for each spin, with U = 2.5 eV on Fe: Fe1, majority 1.00 × 3, 0.99 × 2 and minority 0.27, 0.25, 0.22, 0.07 × 2; Fe2, majority 1.00 × 3, 0.99 × 2 and minority 0.27, 0.25, 0.09, 0.08, 0.06; Fe3, majority 1.00 × 3, 0.99 × 2 and minority 0.82, 0.15, 0.13, 0.04 × 2; Fe4, majority 1.00 × 3, 0.99 × 2 and minority 0.99, 0.14, 0.07, 0.04, 0.03. Other sites are left out.", "The electrons with a U may settle in several states, and this is the lowest that a search found in this cell."]}, "run_times": {"relaxation_and_ground_state": ["r²SCAN+U single point, 8 runs: from 11 s (18 atoms, 144 k-points, light settings) to 45 s (18 atoms, 60 k-points, spin-polarised) on 4 vCPUs (AMD EPYC), summing to 3.5 min.", "r²SCAN+U single point, 52 runs (spin-polarised): from 9 s (18 atoms, 144 k-points, light settings) to 1.7 min (36 atoms, 81 k-points, light settings) on 16 vCPUs (AMD EPYC), summing to 36 min.", "r²SCAN+U search for the lowest filling of the orbitals, 3 runs (spin-polarised, light settings): from 50 s (36 atoms, 8 k-points) to 3.3 min (18 atoms, 18 k-points) on 4 vCPUs (AMD EPYC), summing to 7.3 min.", "r²SCAN+U relaxation, 8 runs (spin-polarised): from 52 s (18 atoms, 216 k-points, 8 steps) to 3.9 min (36 atoms, 64 k-points, 10 steps) on 16 vCPUs (AMD EPYC), summing to 17 min.", "r²SCAN+U single point with band energies, 2 runs (36 atoms, 108 k-points, spin-polarised): 41 s (bands at 5 k-points) and 1.9 min (bands at 136 k-points) on 16 vCPUs (AMD EPYC).", "Together these used 16 vCPU-hours."]}}